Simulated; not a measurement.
{"formula": "BaAl2Sb2O7", "space_group": "R32", "property": "point defect", "of": {"defect": "La on Ba's site"}, "method": {"name": "r²SCAN supercell at one k-point, searched from several starting structures in PBEsol, relaxed in VASP, given its energies by single points in our DFT code, corrected for its size, and set against HSE06's band edges", "program": "VASP 6.6.1 for the supercells' structures, with our DFT code for their energies, our DFT code for the band edges and the permittivity, and pydefect 0.10.1 for the correction", "known_error": "Twenty donors' levels were 0.15 eV from measured ones on average, but the seven deeper than 0.1 eV were 0.4 off and the worst 1.4; formation energies were 0.5 eV off for Schottky and Frenkel pairs, nearly all in halides, and a like calculation of neutral oxygen vacancies was 0.8 eV off. All those tests but the oxygen vacancies' had VASP's energies for the supercells, and not our DFT code's. The cells weren't relaxed again in our DFT code, which would usually change the energies only slightly."}, "notes": ["Charges from +1 to −1 were calculated, in a supercell of 48 atoms whose images lie 10.2 Å apart. There, at one mean-value k-point, away from Γ, VASP relaxed twelve defect structures with PBEsol, and then, with r²SCAN, the best at each charge that the defect held. A relaxation stops, often at its first step in the second functional, once it is predicted to gain under 4 meV more in the first or 8 meV in the second, and that gain is counted. One that runs out of steps may have up to 50 meV left. The size correction (after Kumagai and Oba) uses a static permittivity of 6.3 to 9.1 by axis.", "Where La has a partly filled d or f shell, its levels are less sure, since r²SCAN misplaces such a shell.", "The remaining notes are on the crystal's structure and ground state.", "The gap in r²SCAN is typically 20 to 30% too narrow, by our tests."], "caution": "Some of these results are doubtful; see the notes after them.", "structure": {"cell": {"a": 5.461, "c": 24.014}, "sites": [["Ba", "3a", 0, 0, 0], ["Al", "6c", 0, 0, 0.4286], ["Sb", "6c", 0, 0, 0.2205], ["O", "3b", 0, 0, 0.5], ["O", "18f", -0.0001, 0.5899, 0.0691]], "relaxed_in": "r²SCAN", "starting_structure": "a calculated one from the Materials Project"}, "values": {"host_band_gap_eV": 4.44, "stable_charges": [1, 0], "further_charges_may_be_stable": true, "transition_levels": [{"charges": "+1/0", "above_valence_band_eV": null, "below_conduction_band_eV": null}], "formation_energy_with_fermi_level_at_valence_band_top_eV": {"+1": -0.72, "0": null, "-1": 6.5}, "formation_energy_with_fermi_level_in_mid_gap_eV": 1.5, "growth_for_these_energies": {"favours_the_defect": "most", "chemical_potentials_from_elements_at_0_K_eV": {"La": -6.09, "Ba": -4.16}, "in_equilibrium_with": ["elemental Sb", "solid BaAl₂O₄ from the Materials Project", "solid Ba₂Sb₂O₅ from the Materials Project", "solid BaAl₄Sb₂O₁₂ from the Materials Project", "solid LaAlO₃ from the Materials Project"]}, "unpaired_electrons": {"+1": 0, "0": 1}}, "ground_state": {"method": "r²SCAN", "program": "our DFT code", "energy_above_hull_meV_per_atom": 2, "magnetic_order": "none"}, "notes_on_the_results": {"notes": ["Aligned by the mean electrostatic potential, HSE06's valence-band top lies 0.46 eV below r²SCAN's, and its conduction-band bottom 0.22 eV above r²SCAN's, whose gap is 3.76 eV with the supercell's settings. These values leave out spin–orbit coupling, which hardly changes the ground state's gap. Unless it is said below, a deep level stays put while those edges move, so its depth changes by that edge's shift.", "The formation energies and levels are from single points in our DFT code with r²SCAN, at the same k-point, on the structures that VASP relaxed: the perfect cell's and the defect's at charges of +1, 0 and −1, and also as the trapped electron distorts it. The elements' energies are our DFT code's too, as the chemical potentials are. The structures, the spins, the orbitals that decide which states count and the relaxation that follows a capture are VASP's. So are r²SCAN's own gap and band edges above.", "It isn't known whether the defect can turn negative.", "At a charge of +1, it has 6 O at 2.62 Å, where Ba had 6 O at 2.79 Å. At a charge of 0 the defect has the localised electron. 100% of its orbital is on one La. The La's 6 bonds to O, of 2.62 Å, lengthen by 0.14 Å.", "At a charge of −1 it or the atoms near it can rearrange, but the best such structure that was found misses being stable by 0.18 eV where it comes nearest: it has 6 O at 2.30 to 2.62 Å, where Ba had 6 O at 2.79 Å (of which 2 O are now 4.28 Å away), and lies 1.5 Å off the site.", "These energies put the crystal 2 meV per atom above its competing phases of other formulas, which is within the functional's error, so it is taken as level with them, which narrows the chemical potentials' range or fixes them.", "The following capture's numbers are only for information, and aren't settled, since the energy of one of its two charges isn't. At a charge of 0 the defect can capture a hole from the valence-band top, which frees 2.60 eV. The atoms then move, by 2.0 amu^½ Å in mass-weighted distance, and give 0.88 eV to phonons, so the emission peaks at 1.72 eV. Of that relaxation, 0.35 eV is the correction for the cell's size, mostly for the ions' polarisation beyond it. The motion and its forces are only those within the cell. By the forces that set off that motion, the phonons' mean energy is 57 meV, and so the Huang–Rhys factor is 15. That makes the band 0.53 eV wide at half its height in the cold, and 0.59 eV at 300 K. The two states' parabolas cross 0.84 eV up, which is the classical barrier to capture without light. Any error in HSE06's gap passes into these energies.", "At a charge of 0 the electron settles on La, whose empty 4f levels r²SCAN puts too low, so that charge's energy and levels aren't settled.", "These numbers aren't settled, and are only for information. With the Fermi level at the valence-band top, the formation energy came out at 1.88 eV at a charge of 0. A localised carrier's energy is from an orbital of the distorted cell without it, and moves with its band edge from r²SCAN to HSE06. Counted from the valence-band top, the runs put the level (+1/0) at 2.60 eV.", "O₂ is taken as no richer than at 1000 K and 1 bar, and all else is at 0 K. With the Fermi level less than 0.72 eV above the valence-band top its energy is below zero, so it would form until it had pushed the Fermi level back.", "Only the nearest neighbours are listed, so longer bonds may be left out. HSE06 often makes so wide a gap too narrow, by a few tenths of an eV or, in the widest, by over 2 eV, so levels may lie further from one edge or both than is given, and one just inside the true gap may be missed. The edges' error also passes into the formation energies of charged states, and of those with a shallow or localised carrier.", "Since r²SCAN puts La's 4f levels too low, the charge of 0 may not be stable at all."]}, "run_times": {"this_property": ["Our DFT code, r²SCAN single point, 6 runs: from 8 s (12 atoms, 49 k-points) to 30 s (48 atoms, 1 k-point, spin-polarised) on 4 vCPUs, summing to 1.8 min.", "Our DFT code, HSE06 single point with band energies (12 atoms, 36 k-points, bands at 2 k-points): 34 s on 16 vCPUs (AMD EPYC).", "Our DFT code, r²SCAN single point with band energies, 2 runs (12 atoms, 108 k-points): 12 s (bands at 4 k-points) and 16 s (bands at 14 k-points) on 4 vCPUs.", "Our DFT code, r²SCAN DFPT Γ-point phonons, permittivity and Born charges with their ground state (12 atoms, 49 k-points, further k-points of its own for the field's response): 14 s on 16 vCPUs (AMD EPYC).", "pydefect, finite-size charge corrections, 21 runs: 2 to 3 s each on 4 vCPUs, summing to 56 s.", "Its runs, timed or not, include those on the perfect crystal, and any on an element, but not those behind its hull of competing phases."]}}